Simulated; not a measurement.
{"formula": "SrPdRuO6", "space_group": "P312", "property": "lattice thermal conductivity", "of": {"temperature_K": 300}, "method": {"name": "harmonic phonons by finite displacements in r²SCAN", "program": "Our DFT code for the forces and phonopy 4.13 for the interpolation, with our own scripts for the force constants and sums", "known_error": "In our tests of r²SCAN, 11 of 136 crystals with a measured structure had an imaginary mode, and in 7 crystals whose lowest mode was at 20i to 73i cm⁻¹, VASP's lay within 9 cm⁻¹ of it."}, "notes": ["Its magnetic state has less symmetry than its space group, as has any distortion that comes with it, which can split modes, and where it makes two kinds of one named point, the softer is listed.", "The electrons are smeared by 0.15 eV, which weakens any anomaly that comes from the Fermi surface.", "The k-points can move a metal's low modes far: in our tests a denser mesh raised one by half in one metal, and made a large imaginary one real in another.", "The spectrum is that of this magnetic state, and weak moments that the real metal lacks could hide an instability.", "The remaining notes are on the crystal's structure and ground state.", "Without a U, r²SCAN can turn an insulating oxide or halide with moments into a metal.", "r²SCAN can give a metal moments that are too large, or that the real one lacks, and can choose the wrong order."], "caution": "Some of these results are doubtful; see the notes after them.", "structure": {"cell": {"a": 5.193, "c": 5.308}, "sites": [["Sr", "1a", 0, 0, 0], ["Pd", "1d", "1/3", "2/3", 0.5], ["Ru", "1f", "2/3", "1/3", 0.5], ["O", "6l", 0.3824, 0.0092, 0.7015]], "relaxed_in": "r²SCAN", "starting_structure": "a calculated one from the Alexandria database"}, "values": {"conductivity_W_per_m_K": null}, "ground_state": {"method": "r²SCAN", "program": "our DFT code", "energy_above_hull_meV_per_atom": 42, "magnetic_order": "ferromagnetic"}, "notes_on_the_results": {"notes": ["No conductivity was calculated, since the Boltzmann equation needs every phonon to be real.", "The imaginary modes weren't calculated again with more k-points, although too few can make one where the bands are steep.", "There are imaginary modes at 2 of the 6 wavevectors that were calculated. The lowest calculated mode is 99i cm⁻¹ at M. It has 50% of its kinetic energy on O, 32% on Ru and 16% on Pd, and moves the atoms mostly perpendicular to c. O moves furthest. So in r²SCAN the crystal would distort at 0 K, but that functional can invent such a mode in a magnetic metal. In our test it gave a stable ferromagnet (hcp Co) a mode of about 250i cm⁻¹ in two codes, where PBEsol has a real one at 266 cm⁻¹.", "The remaining notes are on the crystal's structure and ground state.", "A distortion to a lower symmetry strains the crystal by up to 0.9% and shifts atoms by up to 0.03 Å, which is averaged out in the structure that is given.", "The ground state leaves out spin–orbit coupling, which is strong on Ru, and can change or remove the moments, and with them the order and any gap."]}, "run_times": {"this_property": ["Our DFT code, r²SCAN single point, 128 runs (spin-polarised): from 21 s (9 atoms, 480 k-points) to 72 s (18 atoms, 240 k-points) on 16 vCPUs (AMD EPYC), summing to 98 min.", "phonopy, phonon spectrum and thermal properties from given force constants (9 atoms): 2 s on 4 vCPUs (AMD EPYC).", "phonopy, phonon density of states from given force constants (9 atoms): 2 s on 4 vCPUs (AMD EPYC).", "Together these used 26 vCPU-hours."]}}